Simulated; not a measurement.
{"material": "amorphous Zn₆₁Ga₂₃In₁₆ oxide", "family": "amorphous oxide semiconductors", "design": {"base": "Zn", "second": "In", "second_percent": 16, "third": "Ga", "third_percent": 23, "fourth": null, "fourth_percent": 0}, "nominal_atomic_percent": {"Ga": 10.48, "In": 7.29, "O": 54.44, "Zn": 27.79}, "method": "The learned potential PET-MAD-S 1.6 cooled 6 melts of about 101 atoms (starting temperature 2600 to 3400 K) at 58 to 75 K/ps, with its pressure corrected to DFT's, to 45% of their starting temperature, and then to 300 K in a few ps. r²SCAN+rVV10 then relaxed each glass's atoms and volume at 0 K. Springs kept the hot anions from pairing. So fast a quench leaves more disorder than a real glass has, and the composition may really crystallise or unmix. VASP then calculated the cells in r²SCAN+rVV10 at one k-point, without spin. A cell counts as relaxed if no force is over 0.15 eV/Å. A learned potential proposes how the ions follow a strain or a field, and directions in which it slides are pinned. That can leave one cell's modulus a fifth too high. The moduli are Voigt's averages, an upper bound. Neighbours are counted within 1.32 times the cation's usual distance to its three nearest anions, and their means are over the cations. The mean bond length averages each kind of bond's median. The formation energy is from the elements' crystals and molecules, whose runs had their own cutoff and k-meshes, with no correction. The electrons' responses are plain r²SCAN's. ε∞ is from our DFT code, by perturbation theory on a 3×3×3 mesh, with the cells as VASP had relaxed them. The ions' part of κ is VASP's, with Born charges from a finite field at one k-point. The spectrum is VASP's, of independent electrons on a 3×3×3 mesh, with the empty bands raised by HSE06's shift. Tauc's line is fitted where α is 30,000 to 200,000 per cm, and no gap is given where it ends well below the cells' lowest transitions. The index is at 633 nm, from our DFT code's ε∞, with that spectrum's dispersion.", "check_against_measurements": {"summary": "Against measurements on dense films and bulk glasses of oxides and oxynitrides, this method's mean error, and its root-mean-square error in a change, were: density 1% low and 5% (45 cases); Young's modulus 18% low and 21% (29 cases); index 1% high and 3% (34 cases); dielectric constant κ 3% low and 37% (76 cases); Tauc gap 13% low and 23% (31 cases, and 1 with no value). Over amorphous materials of all sorts, they were 1% high and 2% for 50 bond lengths, and 1% high and 13% for 53 coordination numbers. No formation energy or thermal conductivity was compared. Those cases had ε∞ from VASP's finite field at one k-point, so the index and κ with our DFT code's ε∞ haven't been compared with measurements.", "properties": {"density": {"bar": "met", "least_change_taken_as_resolved": "12%"}, "Young's modulus": {"bar": "missed, with an error in a change of 21% (23% among films), against a bar of 11% and 64% for predicting no change", "least_change_taken_as_resolved": "26%"}, "refractive index": {"bar": "missed, with an error in a change of 4.1% among films, against a bar of 3.5% and 19% for predicting no change", "least_change_taken_as_resolved": "7%"}, "dielectric constant κ": {"bar": "missed, with an error in a change of 37% (45% among films), against a bar of 15% and 90% for predicting no change", "least_change_taken_as_resolved": "57%"}, "mean bond length": {"bar": "missed, with an error in a change of 2.7% among films, against a bar of 2% and 22% for predicting no change", "least_change_taken_as_resolved": "4%"}, "mean coordination number": {"bar": "missed, with an error in a change of 13% (15% among films), against a bar of 10% and 69% for predicting no change", "least_change_taken_as_resolved": "17%"}}}, "density_g_per_cm3": {"mean": 5.838, "standard_error": 0.023, "cells": 6}, "youngs_modulus_gpa": {"mean": 99.103, "standard_error": 2.622, "cells": 6}, "refractive_index": {"mean": 2.113, "standard_error": 0.007, "cells": 4}, "static_dielectric_constant": {"mean": 13.571, "standard_error": 0.593, "cells": 4}, "mean_coordination": {"mean": 4.533, "standard_error": 0.026, "cells": 6}, "mean_bond_length_angstrom": {"mean": 2.002, "standard_error": 0.006, "cells": 6}, "formation_energy_ev_per_atom": {"mean": -1.705, "standard_error": 0.005, "cells": 6}, "reuss_lower_bound_on_youngs_modulus_gpa": 88.715, "neighbours": {"Ga": {"O": {"number": 4.375, "median_distance_angstrom": 1.88}}, "In": {"O": {"number": 5.682, "median_distance_angstrom": 2.173}}, "O": {"Ga": {"number": 0.848, "median_distance_angstrom": 1.88}, "In": {"number": 0.758, "median_distance_angstrom": 2.173}, "Zn": {"number": 2.185, "median_distance_angstrom": 1.99}}, "Zn": {"O": {"number": 4.292, "median_distance_angstrom": 1.99}}}, "notes_on_the_results": {"remarks": ["HSE06's highest filled and lowest empty levels at Γ, which may be a defect's, lie 2.57, 2.35, 2.27, 2.25 eV apart in the cells. It puts the six levels on each side of the gap 1.24 eV further apart, on average, than r²SCAN does.", "No Tauc gap is given, since the fitted line ends below the cells' lowest transitions.", "The cells' own indices are 2.097, 2.129, 2.117, 2.107, and those cells' mean density is 5.835 g/cm³."]}, "run_times": ["r²SCAN response to a field in our DFT code, 4 runs (101 atoms): 27 to 34 s each on one H100."]}